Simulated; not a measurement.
{"material": "amorphous Ta₆₆Zr₂₂Si₁₂ oxide", "family": "amorphous high-κ oxides", "design": {"base": "Ta", "second": "Si", "second_percent": 12, "third": "Zr", "third_percent": 22, "fourth": null, "fourth_percent": 0, "nitrogen": 0}, "nominal_atomic_percent": {"O": 69.97, "Si": 3.6, "Ta": 19.82, "Zr": 6.61}, "method": "One cell of this glass, which learned potentials quenched from the melt and DFT then relaxed. One cell's values scatter about the glass's. Springs kept the hot anions from pairing. So fast a quench leaves more disorder than a real glass has, and the composition may really crystallise or unmix. VASP then calculated the cells in r²SCAN+rVV10 at one k-point, without spin. A cell counts as relaxed if no force is over 0.15 eV/Å. A learned potential proposes how the ions follow a strain or a field, and directions in which it slides are pinned. That can leave one cell's modulus a fifth too high. The moduli are Voigt's averages, an upper bound. Neighbours are counted within 1.32 times the cation's usual distance to its three nearest anions, and their means are over the cations. The mean bond length averages each kind of bond's median. The formation energy is from the elements' crystals and molecules, whose runs had their own cutoff and k-meshes, with no correction. The electrons' responses are plain r²SCAN's. The spectrum is of independent electrons on a finer mesh, with the empty bands raised by HSE06's shift. Tauc's line is fitted where α is 30,000 to 200,000 per cm, and no gap is given where it ends well below the cells' lowest transitions. The index is at 633 nm, from ε∞ in a finite field, with that spectrum's dispersion.", "check_against_measurements": {"summary": "Against measurements on dense films and bulk glasses of oxides and oxynitrides, this method's mean error, and its root-mean-square error in a change, were: density 1% low and 5% (45 cases); Young's modulus 18% low and 21% (29 cases); index 1% high and 3% (34 cases); dielectric constant κ 3% low and 37% (76 cases); Tauc gap 13% low and 23% (31 cases, and 1 with no value). Over amorphous materials of all sorts, they were 1% high and 2% for 50 bond lengths, and 1% high and 13% for 53 coordination numbers. No formation energy or thermal conductivity was compared.", "properties": {"density": {"bar": "met", "least_change_taken_as_resolved": "12%"}, "Young's modulus": {"bar": "missed, with an error in a change of 21% (23% among films), against a bar of 11% and 64% for predicting no change", "least_change_taken_as_resolved": "26%"}, "refractive index": {"bar": "missed, with an error in a change of 4.1% among films, against a bar of 3.5% and 19% for predicting no change", "least_change_taken_as_resolved": "7%"}, "dielectric constant κ": {"bar": "missed, with an error in a change of 37% (45% among films), against a bar of 15% and 90% for predicting no change", "least_change_taken_as_resolved": "57%"}, "Tauc gap": {"bar": "missed, with an error in a change of 23%, against a bar of 9% and 39% for predicting no change", "least_change_taken_as_resolved": "26%"}, "mean bond length": {"bar": "missed, with an error in a change of 2.7% among films, against a bar of 2% and 22% for predicting no change", "least_change_taken_as_resolved": "4%"}, "mean coordination number": {"bar": "missed, with an error in a change of 13% (15% among films), against a bar of 10% and 69% for predicting no change", "least_change_taken_as_resolved": "17%"}}}, "atoms_in_the_cell": {"O": 72, "Si": 4, "Ta": 20, "Zr": 7}, "density_g_per_cm3": 6.238, "youngs_modulus_gpa": 85.778, "mean_coordination": 5.516, "mean_bond_length_angstrom": 1.973, "formation_energy_ev_per_atom": -3.126, "bulk_modulus_gpa": 55.11, "shear_modulus_gpa": 34.571, "failures": [], "structure_from_the_learned_potential": {"cubic_cell_side_angstrom": 11.438, "positions_angstrom": {"O": [[2.588, 8.911, 5.311], [6.986, 6.047, 11.289], [6.814, 5.193, 6.453], [2.7, 0.665, 6.267], [0.768, 10.508, 7.156], [8.289, 3.932, 9.484], [10.854, 7.117, 5.174], [4.045, 4.462, 1.682], [4.098, 8.46, 2.752], [4.343, 10.094, 7.274], [9.063, 4.528, 2.775], [8.061, 7.041, 7.507], [4.076, 8.352, 9.177], [10.996, 8.631, 0.694], [2.658, 1.61, 11.242], [11.147, 1.147, 10.986], [8.585, 0.053, 4.718], [6.665, 0.205, 6.161], [2.311, 5.796, 10.089], [1.135, 3.002, 6.616], [1.307, 7.311, 6.692], [5.993, 6.403, 2.18], [9.135, 10.942, 0.812], [1.029, 8.402, 3.233], [1.308, 7.969, 9.214], [5.898, 1.409, 0.608], [8.753, 7.691, 2.14], [10.043, 9.659, 9.611], [0.808, 1.469, 4.72], [9.962, 5.647, 8.721], [5.29, 6.976, 5.735], [9.988, 5.011, 6.27], [8.226, 2.698, 6.912], [4.973, 4.288, 10.233], [8.404, 6.276, 4.54], [7.802, 9.072, 6.094], [0.855, 5.186, 7.967], [4.73, 10.687, 9.959], [10.399, 8.172, 7.687], [6.691, 3.904, 1.274], [0.401, 2.719, 1.632], [3.791, 11.005, 1.122], [10.918, 3.561, 3.978], [2.302, 8.587, 0.384], [4.678, 1.781, 9.567], [0.914, 10.901, 1.505], [9.994, 9.812, 3.196], [9.593, 5.905, 0.178], [1.007, 1.428, 8.609], [8.645, 11.06, 7.857], [6.498, 8.29, 4.188], [5.531, 2.297, 3.004], [3.403, 5.662, 7.627], [5.239, 4.97, 4.14], [8.091, 1.809, 2.248], [7.125, 10.605, 2.915], [5.103, 3.555, 7.655], [0.947, 5.286, 4.817], [3.16, 6.523, 4.242], [6.537, 9.257, 8.7], [0.172, 3.81, 10.258], [10.956, 6.302, 2.758], [2.466, 2.685, 3.204], [1.019, 10.479, 9.982], [2.765, 3.516, 9.027], [3.327, 3.79, 5.178], [10.406, 1.076, 2.845], [4.995, 10.555, 4.585], [2.481, 11.06, 3.694], [4.292, 6.787, 0.013], [9.503, 3.246, 0.402], [10.408, 1.059, 6.489]], "Si": [[4.429, 3.262, 9.074], [4.964, 9.64, 8.719], [2.296, 5.069, 8.643], [6.622, 2.355, 1.734]], "Ta": [[7.257, 7.1, 5.779], [3.436, 10.527, 5.597], [10.232, 5.399, 4.253], [0.818, 1.017, 6.742], [8.884, 11.25, 2.609], [9.82, 4.568, 10.397], [10.057, 2.883, 2.141], [1.548, 7.344, 4.813], [4.998, 7.123, 3.634], [10.581, 8.182, 2.382], [1.404, 3.402, 4.86], [5.359, 5.302, 0.328], [4.22, 3.607, 3.29], [11.083, 6.423, 7.17], [2.875, 7.591, 10.396], [4.384, 0.665, 11.148], [0.31, 9.414, 8.634], [8.476, 0.889, 6.509], [6.869, 10.308, 4.802], [1.064, 2.144, 10.312]], "Zr": [[8.447, 9.091, 8.176], [10.961, 10.568, 11.362], [4.704, 4.981, 6.293], [8.049, 5.963, 1.58], [8.365, 4.603, 7.602], [1.154, 1.021, 2.778], [2.622, 9.69, 2.092]]}}, "structure_relaxed_by_dft": {"cubic_cell_side_angstrom": 11.37, "positions_angstrom": {"O": [[2.717, 8.796, 5.239], [6.925, 6.029, 11.187], [6.751, 5.16, 6.352], [2.78, 0.835, 6.179], [1.087, 10.377, 6.965], [8.219, 3.904, 9.413], [10.774, 7.16, 5.114], [4.009, 4.44, 1.68], [4.07, 8.377, 2.68], [4.299, 10.1, 7.274], [9.031, 4.533, 2.748], [7.943, 6.983, 7.484], [3.854, 8.328, 9.081], [10.931, 8.545, 0.638], [2.687, 1.617, 11.225], [11.124, 1.083, 10.83], [8.558, 0.027, 4.7], [6.595, 0.256, 6.076], [2.29, 5.677, 10.125], [1.043, 2.985, 6.648], [1.186, 7.558, 6.745], [5.937, 6.366, 2.152], [9.185, 10.856, 0.774], [1.046, 8.399, 3.238], [1.087, 7.707, 9.271], [5.922, 1.431, 0.592], [8.721, 7.639, 2.148], [10.094, 9.658, 9.393], [0.754, 1.491, 4.733], [9.9, 5.628, 8.647], [5.206, 6.963, 5.717], [9.887, 4.998, 6.207], [8.244, 2.69, 6.809], [4.918, 4.201, 10.212], [8.353, 6.281, 4.496], [7.732, 9.04, 6.069], [0.89, 5.182, 7.893], [4.726, 10.547, 9.984], [10.243, 8.12, 7.575], [6.684, 3.924, 1.292], [0.407, 2.681, 1.533], [3.796, 10.995, 1.204], [10.937, 3.614, 3.89], [2.229, 8.526, 0.442], [4.643, 1.689, 9.469], [0.938, 10.861, 1.461], [9.991, 9.755, 3.198], [9.551, 5.87, 0.183], [1.137, 1.331, 8.578], [8.38, 11.035, 7.923], [6.424, 8.263, 4.161], [5.512, 2.291, 3.004], [3.406, 5.664, 7.659], [5.192, 4.953, 4.126], [8.078, 1.815, 2.243], [7.098, 10.564, 2.853], [5.107, 3.536, 7.623], [0.878, 5.321, 5.054], [3.074, 6.433, 4.179], [6.421, 9.069, 8.658], [0.16, 3.772, 10.126], [11.018, 6.264, 2.74], [2.408, 2.699, 3.222], [1.136, 10.261, 9.762], [2.745, 3.454, 8.968], [3.292, 3.779, 5.189], [10.364, 1.096, 2.848], [4.917, 10.508, 4.56], [2.386, 10.993, 3.737], [4.251, 6.791, 11.352], [9.423, 3.209, 0.368], [10.369, 0.829, 6.599]], "Si": [[4.412, 3.191, 9.024], [4.878, 9.544, 8.699], [2.292, 5.025, 8.645], [6.608, 2.37, 1.74]], "Ta": [[7.182, 7.087, 5.736], [3.381, 10.519, 5.613], [10.169, 5.43, 4.216], [0.871, 0.971, 6.714], [8.881, 11.168, 2.558], [9.758, 4.532, 10.321], [10.007, 2.883, 2.105], [1.522, 7.372, 4.816], [4.921, 7.062, 3.619], [10.542, 8.13, 2.347], [1.368, 3.416, 4.908], [5.288, 5.297, 0.326], [4.171, 3.578, 3.29], [11.009, 6.365, 7.122], [2.746, 7.529, 10.364], [4.405, 0.648, 11.106], [0.412, 9.205, 8.382], [8.418, 0.855, 6.496], [6.809, 10.267, 4.737], [1.12, 2.138, 10.248]], "Zr": [[8.359, 9.044, 8.156], [11.006, 10.444, 11.155], [4.663, 4.968, 6.283], [7.969, 5.925, 1.55], [8.275, 4.588, 7.54], [1.132, 1.03, 2.765], [2.617, 9.657, 2.113]]}}, "run_times": ["melt and quench on the learned potential PET-MAD-S 1.6 (with VASP's single points, to correct its pressure), 6 runs (100 to 103 atoms): 4,906 to 6,166 s each on 4 vCPUs (AMD EPYC, Intel Xeon).", "r²SCAN+rVV10 relaxation in VASP, 6 runs (100 to 103 atoms): 576 to 783 s each on 16 vCPUs (AMD EPYC, Intel Xeon).", "r²SCAN response to a field in VASP, 4 runs (100 to 103 atoms): 1,508 to 3,324 s each on 16 vCPUs (AMD EPYC, Intel Xeon).", "r²SCAN+rVV10 force constants in VASP, 4 runs (100 to 103 atoms): 516 to 1,100 s each on 16 vCPUs (AMD EPYC, Intel Xeon).", "r²SCAN+rVV10 elastic constants in VASP, 6 runs (100 to 103 atoms): 963 to 1,800 s each on 16 vCPUs (AMD EPYC, Intel Xeon).", "HSE06 levels in VASP, 4 runs (100 to 103 atoms): 225 to 306 s each on 16 vCPUs (AMD EPYC).", "r²SCAN optical spectrum in VASP, 4 runs (100 to 103 atoms): 432 to 787 s each on 16 vCPUs (AMD EPYC, Intel Xeon)."]}